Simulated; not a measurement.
{"formula": "CsAuCl3", "space_group": "I4/mmm", "property": "refractive index and optical absorption", "method": {"name": "r²SCAN+rVV10 by independent particles, moved to HSE06's gap, without excitons, local fields, phonons or spin–orbit coupling", "program": "dft", "known_error": "In our tests on 54 crystals with direct gaps over 1.2 eV, it missed the refractive index measured below the gap by 3% on average, while Abbe numbers were about a quarter too high, and absorption near the edge was often only half the measured."}, "notes": ["If p, d or f levels of Au form a band edge, spin–orbit coupling mixes them, which can shrink the spread between polarisations.", "Coordinates of k are in the reciprocal axes of the conventional cell."], "caution": "The crystal's structure or ground state is in some doubt; see the notes after the results.", "structure": {"cell": {"a": 7.342, "c": 10.799}, "sites": [["Cs", "4d", 0, 0.5, 0.25], ["Au", "2a", 0, 0, 0], ["Au", "2b", 0, 0, 0.5], ["Cl", "4e", 0, 0, 0.2143], ["Cl", "8h", 0.2744, 0.2744, 0]], "relaxed_in": "r²SCAN+rVV10", "starting_structure": "a measured one from the Crystallography Open Database"}, "values": {"refractive_index_at_long_wavelengths": 2.86, "electronic_permittivity": 8.58, "refractive_index_at_589_nm": 1.83, "refractive_index_at_589_nm_by_polarisation": {"across c": 1.72, "along c": 2.04}, "birefringence_at_long_wavelengths": 1.365, "birefringence_at_589_nm": 0.314, "abbe_number": null, "onset_of_direct_absorption_at_1_per_μm_eV": 1.03, "onset_above_band_gap_eV": 0.04, "onset_of_direct_absorption_at_10_per_μm_eV": 1.1, "direct_absorption_at_589_nm_per_μm": 43, "efficiency_of_an_ideal_solar_cell_0.5_μm_thick_by_direct_absorption_percent": 29.8}, "ground_state": {"method": "r²SCAN+rVV10", "program": "dft", "energy_above_hull_meV_per_atom": 0, "magnetic_order": "none"}, "notes_on_the_results": {"notes": ["Every transition is moved up by 0.43 eV, which makes the least direct gap 1.03 eV, as in HSE06. The band gap in HSE06 is 0.98 eV, and without phonons nothing is absorbed between the two.", "The transition across r²SCAN+rVV10's least direct gap, at a point near k = (0.47, 0, 0), is allowed: its Kane energy 2|p|²/m is 3.07 eV, as a mean over polarisations (4.6 across c and 0.00 along c).", "Some polarisation reaches 1 per μm at 1.03 eV, and at 1.84 eV all of them do, a spread of 0.82 eV. By axis, it is first reached at 1.03 eV across c and 1.84 eV along c.", "Up to 8 eV, the mean ε₂, smoothed, has peaks of 11 at 1.3 eV, 11 at 1.9 eV, 1.2 at 4.0 eV and 3.1 at 6.0 eV.", "Light of 589 nm lies above the direct gap, so the index there is the real part of a complex one, which we haven't tested and which can change fast with the wavelength. The mean index doesn't rise from 656 nm to 486, where it is 2.83 and 1.38, so it has no Abbe number.", "The mean indices, the absorption, its onsets and the efficiency are from n and k averaged over the three principal polarisations, whose permittivities are the eigenvalues of the complex tensor. The electronic permittivity is the mean of those eigenvalues in the static limit, and so needn't be the mean index squared. At 589 nm the three polarisations have indices of 1.72, 1.72 and 2.04, and coefficients 4πk/λ of 63, 63 and 1.3 per μm. Where the polarisations differ much, a real film or powder can be far from their mean, depending on its grains' size and orientation. Strong transitions at lower photon energies push at least one polarisation's ε₁ near or below zero there. Local fields and those transitions' lifetimes would move and weaken that resonance, so the values at this wavelength are only rough.", "Sunlight (AM1.5G) offers 49.1 mA/cm² above the band gap of 0.98 eV, of which a film 500 nm thick on a mirror, with no reflection at its front, absorbs 46.7. With only the radiative loss of a perfect absorber with that gap, a film's efficiency would be 29.8%.", "The onsets share the error of HSE06's gap. In our one test on a compound with trivalent Cu, Ag or Au, the mixed-valent AgO, HSE06's gap was a few tenths of an eV narrower than the measured one. But that measurement is probably of its wider, direct gap, so the test may show no error. HSE06 often overstates other metals' gaps between d levels.", "The remaining notes are on the crystal's structure and ground state.", "In our tests on compounds of Rh, Ir, Pd, Pt or Au with oxygen or a halogen, so narrow a gap in r²SCAN+rVV10 was typically 45 to 65% narrower than HSE06's, which may itself be too wide."]}, "run_times": {"this_property": ["HSE06 single point with band energies (10 atoms, 75 k-points, bands at 3 k-points): 34 s on 16 vCPUs (Intel Xeon).", "r²SCAN+rVV10 single point with independent-particle optics, 2 runs (10 atoms, 5×5×5 k-mesh): 23 s (1 k-point for the optics, 17 empty bands) and 8.2 min (52 empty bands) on 4 vCPUs (Intel Xeon).", "Together these used 43 vCPU-minutes."]}}